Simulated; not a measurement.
{"formula": "Bi8Ti4O21", "space_group": "C2", "property": "spin–orbit splittings at the band edges", "method": {"name": "r²SCAN with spin–orbit coupling", "program": "dft", "known_error": "In our tests on 11 semiconductors with no atom heavier than tellurium, r²SCAN's split-off energies were typically 5% under the measured ones (in Carrier and Wei, arXiv:cond-mat/0403409), while its gaps are usually too narrow, and its spin splittings have had only one test against measurement (Sakano et al., arXiv:1205.3005)."}, "notes": ["The bands, and so the gap, were made self-consistent with spin–orbit coupling, with no atom moved.", "Coordinates of k are in the reciprocal axes of the conventional cell.", "The remaining notes are on the crystal's structure and ground state.", "The gap in r²SCAN is typically 20 to 30% too narrow, by our tests."], "structure": {"cell": {"a": 59.196, "b": 5.489, "c": 5.446, "beta": 95.14}, "sites": [["Bi", "4c", 0.0369, 0, 0.0368], ["Bi", "4c", 0.0369, 0.5001, 0.535], ["Bi", "4c", 0.118, 0.4759, 0.5875], ["Bi", "4c", 0.1181, 0.9787, 0.1379], ["Bi", "4c", 0.1612, 0.4806, 0.13], ["Bi", "4c", 0.1613, 0.9791, 0.6786], ["Bi", "4c", 0.2117, 0.5643, 0.7088], ["Bi", "4c", 0.2481, 0.5048, 0.2457], ["Ti", "2a", 0, 0.545, 0], ["Ti", "2b", 0, 0.045, 0.5], ["Ti", "4c", 0.0711, 0.0503, 0.5717], ["Ti", "4c", 0.0711, 0.5501, 0.0669], ["Ti", "4c", 0.2095, 0.0574, 0.2053], ["O", "4c", 0.0051, 0.3325, 0.2596], ["O", "4c", 0.0051, 0.8326, 0.2504], ["O", "4c", 0.0326, 0.097, 0.6012], ["O", "4c", 0.0326, 0.5971, 0.9623], ["O", "4c", 0.0612, 0.3011, 0.2877], ["O", "4c", 0.0613, 0.8011, 0.3315], ["O", "4c", 0.0688, 0.3609, 0.7741], ["O", "4c", 0.0689, 0.8607, 0.8599], ["O", "4c", 0.1004, 0.0623, 0.5383], ["O", "4c", 0.1004, 0.558, 0.1579], ["O", "4c", 0.1395, 0.2545, 0.372], ["O", "4c", 0.1397, 0.2564, 0.8747], ["O", "4c", 0.1396, 0.7561, 0.3965], ["O", "4c", 0.1399, 0.7578, 0.8989], ["O", "4c", 0.1778, 0.5605, 0.7375], ["O", "4c", 0.1805, 0.0643, 0.1012], ["O", "4c", 0.2105, 0.8982, 0.5121], ["O", "4c", 0.2126, 0.3785, 0.3767], ["O", "4c", 0.2216, 0.7943, 0.0211], ["O", "4c", 0.223, 0.28, 0.9474], ["O", "4c", 0.2477, 0.599, 0.662]], "relaxed_in": "r²SCAN", "starting_structure": "a guess, made by putting other elements into another crystal's structure, and relaxing or resizing it with learned potentials"}, "values": {"r²SCAN_gap_without_the_coupling_eV": 1.95, "r²SCAN_gap_with_the_coupling_eV": 1.9, "valence_top_at": "near k = (0.08, 0, 0.27)", "conduction_bottom_at": "near k = (0.63, 0.46, −0.5)", "valence_spin_splitting_meV": 9, "conduction_spin_splitting_meV": 12, "conduction_spin_splitting_coefficient_α_eV_Å": 0.18}, "ground_state": {"method": "r²SCAN", "program": "dft", "energy_above_hull_meV_per_atom": 5, "magnetic_order": "none"}, "notes_on_the_results": {"notes": ["Without the coupling, neither edge is a threefold level that lies clear of the other bands, so no split-off energy is given.", "Spins at the valence edge: the band's two branches lie 9.1 meV apart. The edge is a valley away from the k-points at which time reversal makes them meet, so it has no linear coefficient.", "Spins at the conduction edge: the band's two branches lie 12 meV apart. The edge lies 0.050 Å⁻¹ from the zone-boundary point k = (0.5, 0.5, −0.5), where time reversal makes them meet, and 3.7 meV lower than the band there. Near that point they part by 2αk, with a linear coefficient α of 0.18 eV Å along [0 1 0] and next to nothing across it. The spins keep mostly to one axis, along [0 1 0]. Their component along it makes up 100% of their squared length, with each direction of k weighted by its splitting squared. Rashba's pattern makes up 0% of the spins' squared length, with the same weights."]}, "run_times": {"this_property": ["r²SCAN+SOC single point with band energies (66 atoms, 25 k-points, with a search for the band edges over many further k-points): 12 min on 16 vCPUs (AMD EPYC)."]}}